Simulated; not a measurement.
{"formula": "TiAs2", "space_group": "I4/mcm", "property": "orbital make-up of the electronic states", "method": {"name": "r²SCAN, with Löwdin's projections of the states", "program": "our DFT code", "known_error": "In our tests on 61 crystals, our DFT code and VASP agreed within 0.05 eV on a centre and 1 point on a share nine times in ten, but another choice of orbitals often changes a share by 10 to 60% of itself, and typically moves a centre by 0.1 eV, or by 0.3 for an early metal's d and 0.7 for a metal's p."}, "notes": ["Our DFT code projects the states on free atoms' orbitals, made orthogonal by Löwdin's method, and our own script averages over energy, so counts and shares are approximate.", "A shell's centre is the mean energy of the middle 80% of its filled states, over all its element's atoms, and its marks are the means around their 10% and 90% points. Its count includes its share of the bonds, so a formally empty shell has one too.", "Energies are from the Fermi level, and states are counted down to −17 eV. A shell may have gaps between its marks, so its centre is a mean and needn't be a level. Weight in a distant band can pull a mark far out, and the centre too.", "Densities of states are of both spins, and are converged to about 5%, except beside narrow peaks and in dips. Those at the Fermi level are averaged over about 0.1 eV, so beside a steep edge they take in its tail.", "The rest of the states lies in shells that aren't named, such as most elements' outer s, or in no orbital, as between the atoms. Most metals' empty p shells aren't projected on, so their neighbours' counts and shares take in part of that weight."], "caution": "The crystal's structure or ground state is in some doubt; see the notes after the results.", "structure": {"cell": {"a": 5.779, "c": 6.25}, "sites": [["Ti", "4a", 0, 0, 0.25], ["As", "8h", 0.1473, 0.6473, 0]], "relaxed_in": "r²SCAN", "starting_structure": "a calculated one from the Alexandria database"}, "values": {"filled_shells": {"Ti 3d": {"electrons_per_atom": 2.9, "centre_eV": -2.14, "lower_mark_eV": -6.3, "upper_mark_eV": -0.6}, "As 4s": {"electrons_per_atom": 1.7, "centre_eV": -11.07, "lower_mark_eV": -13.4, "upper_mark_eV": -6.7}, "As 4p": {"electrons_per_atom": 3.6, "centre_eV": -3.34, "lower_mark_eV": -7.5, "upper_mark_eV": -1.0}}, "states_at_the_fermi_level_per_eV_per_atom": 0.21, "mean_states_per_eV_per_atom_in_ranges_from_the_fermi_level": {"−1.5 to 0 eV": 0.59, "−0.3 to 0 eV": 0.14, "0 to 0.3 eV": 0.28, "0 to 1.5 eV": 0.67}, "shares_at_the_fermi_level_percent": {"Ti 3d": 63, "As 4p": 33, "As 4s": 1, "the rest": 2}, "states_at_the_fermi_level_per_eV_per_atom_of_its_element": {"Ti 3d": 0.41, "As 4s": 0.005, "As 4p": 0.11}}, "ground_state": {"method": "r²SCAN", "program": "our DFT code", "energy_above_hull_meV_per_atom": 51, "magnetic_order": "none"}, "notes_on_the_results": {"notes": ["Within 1.5 eV of the Fermi level the density of states, per eV and atom and averaged over about 0.1 eV, is highest (1.34) at +1.05 eV. Within 1.5 eV of the Fermi level it is lowest (0.12) at −0.20 eV.", "The remaining notes are on the crystal's structure and ground state.", "Another structure of this formula, one from the Materials Project in space group Pnnm, lies 39 meV per atom below the crystal."]}, "run_times": {"this_property": ["Our DFT code, r²SCAN single point with density of states (6 atoms, 9×9×9 k-mesh, 16×16×16 k-mesh for the density of states): 11 s on 16 vCPUs (Intel Xeon)."]}}